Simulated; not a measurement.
{"formula": "YScN2", "space_group": "P4/mmm", "property": "electronic permittivity and Born charges", "method": {"name": "HSE06 perturbation theory, with the ions held, on the structure from r²SCAN", "program": "dft", "known_error": "In our tests of HSE06 on 19 crystals without moments, the electronic permittivity was typically 2% from the measured one, and at worst 35% too low."}, "notes": ["The indices and the reflectance, at normal incidence, hold well below the gap and above the vibrations, and the polarisability is by Clausius and Mossotti's relation. A single permittivity is a mean over directions, and the single index and the reflectance follow from the mean electronic permittivity. The principal indices are listed lowest first, and the birefringence is their spread.", "Tensors have x along a and y in the plane of a and b, and a Born tensor is that of the atom at its site's listed position, with a row for each direction of the field. An element's sites are numbered in the structure's order."], "caution": "Some of these results are doubtful; see the notes after them.", "structure": {"cell": {"a": 3.34, "c": 4.71}, "sites": [["Y", "1a", 0, 0, 0], ["Sc", "1d", 0.5, 0.5, 0.5], ["N", "1b", 0, 0, 0.5], ["N", "1c", 0.5, 0.5, 0]], "relaxed_in": "r²SCAN", "starting_structure": "a calculated one from the Open Quantum Materials Database"}, "values": {"electronic_permittivity": 8.42, "refractive_index": 2.9, "principal_refractive_indices": [2.891, 2.891, 2.924], "birefringence": 0.032, "reflectance_below_the_gap": 0.238, "electronic_polarisability_Å3_per_formula_unit": 8.93, "electronic_permittivity_tensor": [[8.36, 0, 0], [0, 8.36, 0], [0, 0, 8.55]], "born_charges_e": [{"site": "Y", "mean": 4.12, "tensor": [[4.16, 0, 0], [0, 4.16, 0], [0, 0, 4.06]]}, {"site": "Sc", "mean": 4.04, "tensor": [[3.98, 0, 0], [0, 3.98, 0], [0, 0, 4.18]]}, {"site": "N1", "mean": -4.07, "tensor": [[-4.2, 0, 0], [0, -4.2, 0], [0, 0, -3.81]]}, {"site": "N2", "mean": -4.1, "tensor": [[-3.94, 0, 0], [0, -3.94, 0], [0, 0, -4.44]]}]}, "ground_state": {"method": "r²SCAN", "program": "dft", "energy_above_hull_meV_per_atom": 97, "magnetic_order": "none"}, "notes_on_the_results": {"notes": ["Where the gap without exact exchange is narrow or closed, as it is here, HSE06's electronic permittivity can be far off.", "The structure's stability wasn't tested in HSE06. In r²SCAN a vibration at Γ is imaginary, at 142i cm⁻¹.", "The remaining notes are on the crystal's structure and ground state.", "Another structure of this formula, one from the Materials Project in space group R-3m, lies 39 meV per atom below the crystal.", "In r²SCAN, a gap as narrow as this crystal's is often half the real one, or less."]}, "run_times": {"this_property": ["HSE06 single point (4 atoms, 150 k-points): 5 s on 16 vCPUs (AMD EPYC).", "HSE06 DFPT permittivity and Born charges with their ground state (4 atoms, 150 k-points, 1,960-point k-mesh for the field's response in a reduced basis, 3,072-point k-mesh for the sum of the electric susceptibility, 48-point k-mesh for the exact exchange in that response): 3.0 min on 16 vCPUs (AMD EPYC).", "Together these used 50 vCPU-minutes."]}}